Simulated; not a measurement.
{"material": "Hf0.5Zr0.5O2 with Sr on 3.12% of the cation sites and compensating vacancies on 1.56% of the O sites, as a (001) film at +2% biaxial strain", "series": ["Hf0.5Zr0.5O2 with 1 Sr on cation sites and 1 anion vacancy, in a cell of 32 formula units, as a (001) film: the strain changes", "Fluorite oxides with 1 Sr on cation sites and 1 anion vacancy, in a cell of 32 formula units, as a (001) film at +2% strain: the host changes", "Hf0.5Zr0.5O2 with 1 X on cation sites and 1 anion vacancy, in a cell of 32 formula units, as a (001) film at +2% strain: the element X changes", "Hf0.5Zr0.5O2 with n Sr on cation sites and n anion vacancies, in a cell of 32 formula units, as a (001) film at +2% strain: the number n changes"], "method": "Plane-wave PAW DFT in our DFT code, with static nuclei, in a neutral periodic cell of 32 formula units, Zr16Hf15SrO63. Structures were searched with the learned potential PET-MAD, which also proposed the steps, and relaxed on r²SCAN+rVV10's forces at the k-point (¼, ¼, ¼). Values in r²SCAN, PBEsol and LDA are each relaxed again in that functional, on its own lattice, and HSE06's are single points on the r²SCAN+rVV10 structures. Energies, gaps and charges are taken on four k-points that include Γ, after a search for lower electronic states, which also tries spin in the main method, and in the others if the gap is narrow. A gap is between the last filled and the first empty level there, a defect's included. The smooth cutoff is centred at 570 eV, or 510 eV in HSE06. The film is a bulk cell with no surfaces, whose plane is held at this strain from the same composition's stress-free polar phase (positive is tensile). It can stretch and shear out of that plane. The polar phase's long axis is a, its polar and spacer layers alternate along b, and its polar axis is c. Space groups are those of the pure oxides. The starting state was tested for a plateau by relaxing its atoms further, towards 0.001 eV/Å, and then its cell if they moved, and any fall of over 0.5 meV per formula unit was kept. The reversed states and any minimum on a route weren't tested so. The cations are in one fixed quasi-random arrangement. Coordinations are Hoppe's effective ones, with their weighted bond lengths. The dopants' and vacancies' sites aren't searched again in the reversed state, so it can differ in energy. Uniform reversal is a climbing elastic band on which the rows of anions along c are held in step, as is the ions' net shift along a and b. The atoms are otherwise free. A barrier is its top over the starting state. That top wasn't tested for a second unstable direction, so a lower way may lie beside it. The polarisation is half the charge that a reversal moves along c, by Berry phases. Those phases, and the images' and the reversed state's energies, are at (¼, ¼, ¼). The steepest slope is the field along c at which the band's own path would run downhill throughout. Nothing is relaxed in a field, so it only estimates the intrinsic coercive field. Real films switch by nuclei and moving walls, at lower fields. The free path holds no atoms, and its barrier depends on the cell's size. It was searched with PET-MAD, on which its way between the saddles rests. The other methods have only the saddle that is highest in the main one.", "known_errors": ["The checks against measurements give mean differences, for r²SCAN+rVV10 unless another method is named. Our marks were set beforehand. A value's is in brackets, and changes between compositions or stresses have to be within 50% of their size, with 80% going the right way.", "The polarisation by the tetragonal route, against spontaneous ones inferred from Y-doped HfO2 films: 12% off on 3 values (mark 20%). This met our marks.", "That polarisation, against √3 times the remanent one of (111) HfO2 films with Ce, Y or Zr: 2.1 times as large on 5 values (mark 20%); the changes are 46% off; 2 of 2 go the right way. This missed our marks. A remanent value counts only the part of a film that is polar and switches.", "The steepest slope of a uniform reversal's energy against its polarisation, on the route where it's least, against the coercive fields along c of (111) HfO2 films with Ce, Y or Zr: 7.7 times as large on 5 values (mark 50%). This missed our marks. Films switch by nuclei and moving walls.", "Barriers have no measured values. Other dopants weren't checked, nor the effects of vacancies or strain.", "VASP's r²SCAN+rVV10 differs by 4% on 22 barriers (of 74 meV per formula unit on average).", "In undoped crystals, on 24 barriers (of 106 meV per formula unit on average), the differences from the RPA are 5% for r²SCAN+rVV10, 7% for r²SCAN, 5% for PBEsol, 9% for LDA and 12% for HSE06.", "The free path is searched twice, the second time harder, and the lower sound one is kept. ", "Our DFT code warns that the Berry phases' mesh is coarse, but 2×2×4 k-points changed 15 polarisations by 0.3% at most.", "Another quasi-random arrangement of the dopants changed 48 uniform barriers by 11% on average, and 37 meV per formula unit at most."], "doubts": ["Some of these results are doubtful; see the notes after them."], "starting_state": {"r²SCAN+rVV10": {"a_b_c_A": [5.367, 5.147, 5.029], "volume_per_cation_site_A3": 34.73, "by_element": {"Sr": {"coordination": 6.4, "bond_A": 2.461, "bader_charge_e": 1.6}, "Hf": {"coordination": 6.5, "bond_A": 2.139, "bader_charge_e": 2.73}, "Zr": {"coordination": 6.5, "bond_A": 2.154, "bader_charge_e": 2.69}, "O": {"coordination": 3.3, "bond_A": 2.148, "bader_charge_e": -1.36}}, "mean_anion_shifts_from_fluorite_A": {"tetragonal_along_a": 0.371, "polar_along_c": 0.257, "antipolar_along_c": 0.261}, "mean_stress_in_the_plane_GPa": 7.9}, "gap_eV": {"r²SCAN+rVV10": 3.91, "HSE06": 5.03}}, "uniform_reversal": {"by the tetragonal structure": {"motion": "The threefold oxygens go back through their fluorite sites, and the same layers end polar.", "barrier_meV_per_formula_unit": {"r²SCAN+rVV10": 52.5, "LDA": 53.0, "HSE06": 51.0}, "polarisation_uC_per_cm2": {"r²SCAN+rVV10": 41.4, "r²SCAN": 38.5, "PBEsol": 42.3, "LDA": 45.7}, "steepest_slope_as_a_field_there_and_back_MV_per_cm": {"r²SCAN+rVV10": [10.3, 7.1], "LDA": [11.1, 8.1]}, "reversed_state's_energy_meV_per_formula_unit": {"r²SCAN+rVV10": 22.6, "r²SCAN": 20.7, "PBEsol": 19.8, "LDA": 21.2}, "no_field": "In r²SCAN and PBEsol the band takes another way, or is too irregular for one.", "r²SCAN+rVV10": {"tetragonal_minimum": "none, so the band may pass by other structures", "anions'_mean_travel_against_the_cations_A": 0.485, "effective_charge_of_an_anion_over_that_travel_e": -1.88, "images": {"charge_switched_uC_per_cm2": [0.0, 6.3, 12.9, 19.7, 26.8, 34.0, 43.8, 43.7, 43.7, 62.3, 69.8, 76.5, 82.7], "energy_meV_per_formula_unit": [0.0, 5.6, 18.9, 33.8, 44.8, 50.1, 52.1, 52.3, 52.3, 46.8, 37.4, 27.3, 22.6], "largest_force_left_eV_per_A": 0.05}}, "top": {"r²SCAN+rVV10": {"a_b_c_A": [5.367, 5.147, 5.038], "angles_deg": [90.5, 90.6, 90.0], "volume_per_cation_site_A3": 34.79, "by_element": {"Sr": {"coordination": 6.7, "bond_A": 2.444, "bader_charge_e": 1.59}, "Hf": {"coordination": 5.9, "bond_A": 2.123, "bader_charge_e": 2.73}, "Zr": {"coordination": 5.8, "bond_A": 2.131, "bader_charge_e": 2.69}, "O": {"coordination": 3.0, "bond_A": 2.131, "bader_charge_e": -1.36}}, "mean_anion_shifts_from_fluorite_A": {"tetragonal_along_a": 0.325, "polar_along_c": 0.0, "antipolar_along_c": -0.01}, "mean_stress_in_the_plane_GPa": 7.2}, "gap_eV": {"r²SCAN+rVV10": 4.22, "HSE06": 5.35}}}, "with the layers changing roles": {"motion": "The spacer layers turn polar as the polar ones turn into spacers. Halfway is the Pbcn structure, or the tetragonal one where the antipolar shift vanishes.", "barrier_meV_per_formula_unit": {"r²SCAN+rVV10": 19.5, "r²SCAN": 12.9, "PBEsol": 16.7, "HSE06": 10.5}, "HSE06_along_the_band": {"about": "The r²SCAN+rVV10 top is image 10, where the start is 0. HSE06 was run on each inner image whose r²SCAN+rVV10 energy over the start is positive and exceeds 80% of HSE06's at that top, and its highest counts as its top. Its own path wasn't relaxed.", "energy_by_image_meV_per_formula_unit": {"3": 3.8, "4": 5.5, "5": 3.8, "9": -2.6, "10": 10.3, "11": 10.5, "the band's end": 9.9}}, "polarisation_uC_per_cm2": {"r²SCAN+rVV10": 41.9, "r²SCAN": 39.0, "PBEsol": 42.6, "LDA": 46.2}, "steepest_slope_as_a_field_there_and_back_MV_per_cm": {"r²SCAN+rVV10": [15.5, 10.9], "r²SCAN": [17.2, 12.4], "PBEsol": [17.2, 12.7]}, "reversed_state's_energy_meV_per_formula_unit": {"r²SCAN+rVV10": 11.8, "r²SCAN": 9.9, "PBEsol": 11.7, "LDA": 14.5}, "no_field": "In LDA the band takes another way, or is too irregular for one.", "antipolar_shift_near_halfway_A": {"r²SCAN+rVV10": 0.25, "r²SCAN": 0.26, "PBEsol": 0.26, "LDA": 0.29}, "r²SCAN+rVV10": {"note": "A structure on the way lies below both polar states, so they're only metastable against it.", "anions'_mean_travel_against_the_cations_A": 0.491, "effective_charge_of_an_anion_over_that_travel_e": -1.88, "images": {"charge_switched_uC_per_cm2": [0.0, 1.5, 3.8, 6.9, 10.5, 14.0, 26.5, 37.7, 50.9, 62.7, 75.8, 79.5, 83.8], "energy_meV_per_formula_unit": [0.0, 0.8, 3.8, 9.0, 13.4, 14.1, 1.1, -24.3, -15.5, 16.1, 19.4, 16.3, 11.8], "largest_force_left_eV_per_A": 0.07}}, "top": {"r²SCAN+rVV10": {"a_b_c_A": [5.367, 5.147, 5.064], "angles_deg": [90.2, 87.6, 90.0], "volume_per_cation_site_A3": 34.94, "by_element": {"Sr": {"coordination": 6.0, "bond_A": 2.426, "bader_charge_e": 1.6}, "Hf": {"coordination": 6.4, "bond_A": 2.127, "bader_charge_e": 2.73}, "Zr": {"coordination": 6.1, "bond_A": 2.132, "bader_charge_e": 2.68}, "O": {"coordination": 3.2, "bond_A": 2.134, "bader_charge_e": -1.36}}, "mean_anion_shifts_from_fluorite_A": {"tetragonal_along_a": 0.391, "polar_along_c": -0.188, "antipolar_along_c": 0.272}, "mean_stress_in_the_plane_GPa": 5.1}, "gap_eV": {"r²SCAN+rVV10": 4.01, "HSE06": 5.14}}}, "across the cation planes": {"motion": "The threefold oxygens go on through a plane of cations, by the Pbcm structure. That moves charge the opposite way to the other two routes.", "barrier_meV_per_formula_unit": {"r²SCAN+rVV10": 150.8, "r²SCAN": 168.7, "PBEsol": 152.1, "LDA": 141.4, "HSE06": 186.4}, "polarisation_uC_per_cm2": {"r²SCAN+rVV10": 68.2, "r²SCAN": 70.4, "PBEsol": 67.9, "LDA": 66.2}, "steepest_slope_as_a_field_there_and_back_MV_per_cm": {"r²SCAN+rVV10": [16.0, 16.0], "r²SCAN": [17.0, 17.0], "PBEsol": [16.1, 16.1], "LDA": [16.2, 16.2]}, "reversed_state's_energy_meV_per_formula_unit": {"r²SCAN+rVV10": 0.9, "r²SCAN": 1.0, "PBEsol": 0.7, "LDA": 0.5}, "r²SCAN+rVV10": {"anions'_mean_travel_against_the_cations_A": 0.723, "effective_charge_of_an_anion_over_that_travel_e": -2.08, "images": {"charge_switched_uC_per_cm2": [0.0, 8.4, 19.0, 32.8, 49.7, 68.4, 86.9, 103.7, 117.5, 128.1, 136.5], "energy_meV_per_formula_unit": [0.0, 9.0, 39.3, 86.4, 131.1, 150.5, 131.4, 87.1, 40.0, 9.7, 0.9], "largest_force_left_eV_per_A": 0.04}}, "top": {"r²SCAN+rVV10": {"a_b_c_A": [5.367, 5.147, 4.869], "volume_per_cation_site_A3": 33.62, "by_element": {"Sr": {"coordination": 6.5, "bond_A": 2.488, "bader_charge_e": 1.59}, "Hf": {"coordination": 6.4, "bond_A": 2.145, "bader_charge_e": 2.72}, "Zr": {"coordination": 6.2, "bond_A": 2.149, "bader_charge_e": 2.67}, "O": {"coordination": 3.1, "bond_A": 2.139, "bader_charge_e": -1.35}}, "mean_anion_shifts_from_fluorite_A": {"tetragonal_along_a": 0.355, "polar_along_c": 0.599, "antipolar_along_c": 0.599}, "mean_stress_in_the_plane_GPa": 8.9}, "gap_eV": {"r²SCAN+rVV10": 3.52, "HSE06": 4.63}}}}, "easiest_uniform_route": {"r²SCAN+rVV10": "with the layers changing roles", "HSE06": "with the layers changing roles"}, "lowest_free_path_found": {"search": "PET-MAD relaxed 14 paths, towards 3 reversed states. The one that was kept, by its r²SCAN+rVV10 top, began as the route with the layers changing roles, taken as a moving front. It has 2 high summits in PET-MAD, of which r²SCAN+rVV10 refined 1.", "barrier_meV_per_formula_unit": {"r²SCAN+rVV10": 18.2, "r²SCAN": 12.1, "PBEsol": 15.6, "LDA": 23.8, "HSE06": 9.3}, "note": "Its rows of oxygen are in step at its top, as at a saddle of uniform reversal, though a single atom can lead the motion there.", "PET-MAD": {"deepest_well_on_the_way_under_both_polar_states_meV_per_formula_unit": 53}, "r²SCAN+rVV10": {"barrier_eV_per_cell": 0.58, "rows_of_oxygen_at_the_top": {"under a fifth of the way": 0, "on their way": 0, "over four fifths of the way": 16}}, "top": {"r²SCAN+rVV10": {"a_b_c_A": [5.367, 5.147, 5.064], "angles_deg": [90.2, 87.7, 90.0], "volume_per_cation_site_A3": 34.94, "by_element": {"Sr": {"coordination": 6.0, "bond_A": 2.427, "bader_charge_e": 1.6}, "Hf": {"coordination": 6.4, "bond_A": 2.126, "bader_charge_e": 2.73}, "Zr": {"coordination": 6.1, "bond_A": 2.133, "bader_charge_e": 2.68}, "O": {"coordination": 3.2, "bond_A": 2.135, "bader_charge_e": -1.36}}, "mean_anion_shifts_from_fluorite_A": {"tetragonal_along_a": 0.39, "polar_along_c": -0.189, "antipolar_along_c": 0.27}, "mean_stress_in_the_plane_GPa": 5.2}, "gap_eV": {"r²SCAN+rVV10": 4.0, "HSE06": 5.13}}}, "changes": {"from": "Hf0.5Zr0.5O2 with Sr on 3.12% of the cation sites and compensating vacancies on 1.56% of the O sites, as a (001) film at 0% biaxial strain", "the barrier to uniform reversal by the tetragonal structure, in meV per formula unit": {"r²SCAN+rVV10": -6.1, "LDA": 0.7, "HSE06": -3.4, "methods_agree_on_the_sign": "too close to tell among these, but there is no value in r²SCAN and PBEsol"}, "the barrier to uniform reversal with the layers changing roles, in meV per formula unit": "Not compared, as the two cases' bands pass by different structures halfway.", "the barrier to uniform reversal across the cation planes, in meV per formula unit": {"r²SCAN+rVV10": 2.8, "r²SCAN": 8.9, "PBEsol": 2.3, "LDA": -5.7, "HSE06": 10.0, "methods_agree_on_the_sign": "no"}, "the barrier on the lowest free path found, in meV per formula unit": {"r²SCAN+rVV10": -17.7, "r²SCAN": -23.4, "PBEsol": -16.4, "LDA": -11.3, "HSE06": -27.8, "methods_agree_on_the_sign": "yes", "note": "The two paths lead to different reversed states, by different routes, which the methods can rank differently. The two paths differ in kind, as only one has its rows in step at its top."}, "the polarisation that reverses by the tetragonal structure, in μC/cm²": {"r²SCAN+rVV10": -7.1, "r²SCAN": -8.3, "PBEsol": -6.9, "LDA": -5.2, "methods_agree_on_the_sign": "yes"}, "the polarisation that reverses across the cation planes, in μC/cm²": {"r²SCAN+rVV10": 3.1, "r²SCAN": 4.0, "PBEsol": 2.8, "LDA": 1.2, "methods_agree_on_the_sign": "yes"}}, "r²SCAN+rVV10_structure_at_the_top_with_the_layers_changing_roles": {"cell_A": [[10.734, 0.0, 0.0], [0.0, 10.294, 0.0], [0.416, -0.038, 10.12]], "fractional_positions": {"Sr": "0.0033 0.9887 0.0153", "Hf": "0.0156 0.9982 0.5391; 0.9806 0.2660 0.7823; 0.0248 0.4855 0.5228; 0.9839 0.7652 0.2859; 0.2748 0.2634 0.5240; 0.2626 0.7657 0.5343; 0.4830 0.2397 0.2670; 0.4824 0.2612 0.7833; 0.5103 0.4883 0.0394; 0.5196 0.4867 0.5293; 0.4784 0.7580 0.2829; 0.7360 0.0185 0.7667; 0.7616 0.2670 0.0412; 0.7713 0.2665 0.5316; 0.7610 0.7516 0.0424", "Zr": "0.9846 0.2444 0.2703; 0.0101 0.4933 0.0416; 0.0047 0.7259 0.7470; 0.2288 0.9910 0.2795; 0.2345 0.0118 0.7660; 0.2602 0.2570 0.0381; 0.2375 0.5127 0.2648; 0.2334 0.4888 0.7886; 0.2699 0.7660 0.0263; 0.5267 0.9898 0.0271; 0.5111 0.9923 0.5374; 0.4865 0.7357 0.7635; 0.7310 0.9970 0.2864; 0.7345 0.5098 0.2809; 0.7352 0.5000 0.7898; 0.7619 0.7670 0.5416", "O": "0.1726 0.1084 0.1233; 0.0614 0.0923 0.3619; 0.1843 0.0953 0.5847; 0.0719 0.1039 0.8215; 0.1089 0.3687 0.1658; 0.1702 0.3878 0.4148; 0.1138 0.3595 0.6567; 0.1336 0.3557 0.9122; 0.1763 0.5970 0.0978; 0.0647 0.6011 0.3566; 0.1588 0.6152 0.6302; 0.0687 0.5894 0.8668; 0.1213 0.8466 0.1631; 0.1340 0.8609 0.4111; 0.1145 0.8661 0.6536; 0.1691 0.8683 0.8956; 0.4278 0.1521 0.0974; 0.3160 0.1568 0.3509; 0.4235 0.1531 0.6182; 0.3193 0.1585 0.8627; 0.3609 0.3855 0.1609; 0.4200 0.3682 0.4125; 0.3633 0.3944 0.6569; 0.3882 0.3944 0.9091; 0.4176 0.6437 0.1244; 0.3126 0.6612 0.3645; 0.4181 0.6492 0.5979; 0.3217 0.6483 0.8548; 0.3643 0.8952 0.1548; 0.3856 0.8918 0.4093; 0.3638 0.8871 0.6589; 0.4314 0.8631 0.9118; 0.6716 0.1049 0.1210; 0.5619 0.0921 0.3613; 0.6753 0.1020 0.5962; 0.5695 0.0999 0.8516; 0.6084 0.3622 0.1628; 0.6656 0.3843 0.4182; 0.6132 0.3618 0.6608; 0.6362 0.3638 0.9104; 0.6702 0.5945 0.1085; 0.5629 0.6006 0.3605; 0.6648 0.6105 0.6264; 0.5740 0.6021 0.8745; 0.6070 0.8522 0.1561; 0.6366 0.8612 0.4132; 0.6145 0.8691 0.6678; 0.7040 0.9007 0.9252; 0.9150 0.1739 0.1091; 0.8130 0.1568 0.3604; 0.9193 0.1550 0.6163; 0.8213 0.1601 0.8672; 0.8567 0.4011 0.1642; 0.9136 0.3740 0.4147; 0.8627 0.3974 0.6613; 0.8827 0.3984 0.9134; 0.9231 0.6577 0.1153; 0.8142 0.6633 0.3658; 0.9206 0.6472 0.5963; 0.8292 0.6691 0.8614; 0.8501 0.8810 0.1681; 0.8879 0.8947 0.4231; 0.8711 0.8885 0.6845"}}, "notes_on_the_results": {"doubts": ["In r²SCAN the band by the tetragonal structure settled on another way than in r²SCAN+rVV10, so its top (47.6 meV per formula unit) isn't counted as this route's barrier.", "In PBEsol the band by the tetragonal structure falls into another phase, and has its top between two forms of that, so its top (47.7 meV per formula unit) isn't counted as this route's barrier.", "In r²SCAN+rVV10 the band by the tetragonal structure turns sharply at its highest image, which thus wasn't climbing when the band ended. So that barrier is only that image's height, and may be no saddle's.", "In r²SCAN+rVV10 the band with the layers changing roles passes through a structure 24 meV per formula unit below both polar states. The barrier that is given counts from the start, and the climb out of that structure is larger.", "In LDA the band with the layers changing roles settled on another way than in r²SCAN+rVV10, so its top (25.7 meV per formula unit) isn't counted as this route's barrier.", "In PET-MAD the free path passes through a structure 53 meV per formula unit below both polar states. The barrier that is given counts from the start, and the climb out of that structure is larger.", "On the free path HSE06 has only a point at the r²SCAN+rVV10 top, and is much lower there. Its own top may lie elsewhere on that path and be higher."]}, "run_times": ["tighter r²SCAN+rVV10 relaxations of the phases in our DFT code, 5 runs (95 atoms): 55 to 87 s each on 8 vCPUs (AMD EPYC 9755, Intel Xeon).", "one route's r²SCAN+rVV10 relaxations and elastic bands in our DFT code, with starts and steps from PET-MAD, 3 runs (95 atoms): 747 to 1,227 s each on 8 vCPUs (AMD EPYC 9755).", "a search for paths with PET-MAD, and its r²SCAN+rVV10 saddles in our DFT code, 2 runs (95 atoms): 866 to 1,465 s each on 16 vCPUs (AMD EPYC 9755).", "r²SCAN+rVV10 single points in our DFT code, with a search for lower electronic states and Bader charges (95 atoms): 1,746 s on 8 vCPUs (AMD EPYC 9755).", "the phases, bands and saddle relaxed again in r²SCAN, in our DFT code, with steps from PET-MAD (95 atoms): 6,359 s on 8 vCPUs (AMD EPYC 9755).", "tighter r²SCAN relaxations of the phases in our DFT code (95 atoms): 262 s on 8 vCPUs (AMD EPYC 9755).", "r²SCAN single points in our DFT code, with a search for lower electronic states (95 atoms): 1,199 s on 8 vCPUs (AMD EPYC 9755).", "the phases, bands and saddle relaxed again in PBEsol, in our DFT code, with steps from PET-MAD (95 atoms): 3,121 s on 8 vCPUs (AMD EPYC 9755).", "tighter PBEsol relaxations of the phases in our DFT code (95 atoms): 169 s on 8 vCPUs (AMD EPYC 9755).", "PBEsol single points in our DFT code, with a search for lower electronic states (95 atoms): 182 s on 8 vCPUs (AMD EPYC 9755).", "the phases, bands and saddle relaxed again in LDA, in our DFT code, with steps from PET-MAD (95 atoms): 3,424 s on 8 vCPUs (AMD EPYC 9755).", "tighter LDA relaxations of the phases in our DFT code (95 atoms): 218 s on 8 vCPUs (AMD EPYC 9755).", "LDA single points in our DFT code, with a search for lower electronic states (95 atoms): 171 s on 8 vCPUs (AMD EPYC 9755).", "HSE06 single points in our DFT code, with a search for lower electronic states, 3 runs (95 atoms): 15 to 66 s each on one H100.", "r²SCAN+rVV10 single points in our DFT code, with a search for lower electronic states and Berry phases (95 atoms): 2,829 s on 8 vCPUs (AMD EPYC 9755).", "r²SCAN single points in our DFT code, with a search for lower electronic states and Berry phases (95 atoms): 2,891 s on 8 vCPUs (AMD EPYC 9755).", "PBEsol single points in our DFT code, with a search for lower electronic states and Berry phases (95 atoms): 764 s on 8 vCPUs (AMD EPYC 9755).", "LDA single points in our DFT code, with a search for lower electronic states and Berry phases (95 atoms): 689 s on 8 vCPUs (AMD EPYC 9755)."]}